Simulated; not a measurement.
{"formula": "K2NaCrH6", "space_group": "Fm-3m", "property": "band gap", "method": {"name": "HSE06, without phonons or spin–orbit coupling", "program": "dft", "known_error": "In our tests on 44 magnetic insulators of 3d metals, HSE06 missed the measured gap, mostly an edge of absorption, by 0.7 eV on average, and was usually too wide."}, "notes": ["Whether the gap is direct is judged in the zone of the magnetic cell, which is twice as large as the crystal's primitive cell and folds its bands.", "HSE06 can open a false gap in a magnetic chalcogenide, pnictide or intermetallic compound of V, Cr, Fe, Co or Ni that is really a metal, or make a real gap far too wide: in one of our tests three times the measured one.", "Excitations within a partly filled d shell can absorb light far below this gap.", "The remaining notes are on the crystal's structure and ground state.", "r²SCAN can choose the wrong magnetic order, or give one to a crystal that really has none."], "values": {"band_gap_eV": 4.77, "gap_type": "indirect", "least_direct_gap_eV": 4.84}, "structure": {"cell": {"a": 8.108}, "sites": [["K", "8c", 0.25, 0.25, 0.25], ["Na", "4a", 0, 0, 0], ["Cr", "4b", 0.5, 0.5, 0.5], ["H", "24e", 0.2842, 0, 0]], "relaxed_in": "r²SCAN", "starting_structure": "a calculated one from the Alexandria database"}, "ground_state": {"method": "r²SCAN", "program": "dft", "energy_above_hull_meV_per_atom": 0, "band_gap_eV": 3.13, "magnetic_order": "antiferromagnetic"}, "run_times": {"this_property": ["HSE06 single point with band energies (20 atoms, 32 k-points, bands at 1 k-point, spin-polarised): 12 s on 16 vCPUs (AMD EPYC)."]}}